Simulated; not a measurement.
{"material": "Cu on GaN(000-1)", "family": "contacts to nitride semiconductors", "design": {"semiconductor": "GaN", "face": "(000-1)", "contact": "Cu"}, "name": "Cu on GaN(000-1)", "semiconductor": "GaN", "semiconductor_face": "(000-1)", "contact": "Cu", "contact_structure": "fcc", "contact_space_group": "Fm-3m", "spin": "none, so any magnetic order is left out", "terminating_element": null, "segregated_element": null, "method": "Periodic cells of alternating semiconductor and contact, each with two interfaces and its own orientation of the contact, which takes the strain. The learned potential PET-MAD chose each cell's endings and arrangement. Our DFT code then relaxed all but the semiconductor's middle in r²SCAN (PAW, 480 eV). A barrier joins r²SCAN's Fermi level to the bulk's HSE06 band edges through the electrostatic potential in that middle, with spin–orbit coupling in the valence edge. It is the named face's, and the interface energy is the mean of that face's and the opposite one's. The interface energy is against the bulk semiconductor and the strained contact, whose strain energy is the learned potential's, at the chemical potentials given, which are in the middle of any range that is left free, and against the pure element for any added atoms. That with no reservoir has each cell at the potentials that favour it least, of those that the two crystals allow. A relaxation has settled once its forces are under 0.12 eV/Å and the next step promises under 0.03 eV, or once they are under 0.35 eV/Å and two steps have gained under 0.03 eV.", "check_against_measurements": {"summary": "This method failed its comparison with measurements on such contacts. Against published electron barriers of 13 contacts on GaN and AlN, it was 1.16 eV off (root mean square), though studies of n-type and p-type layers differ by more than that among themselves. Within one study, the difference between two contacts was 1.00 eV off, which is worse than the 0.42 eV of predicting none. AlGaN₂, BN, most compounds and interface energies are unchecked. That comparison came before the search was made to favour stoichiometric faces, and a rerun of most of its cases was still worse than predicting none. The calculated gaps of GaN and AlN are 3.15 and 5.61 eV, against a measured 3.43 (Liu et al., MRS Proceedings) and 6.02 (Physical Review B 82, 075208, 2010). So these values are this method's, and aren't known to be a real contact's.", "properties": {}}, "notes": ["on this polar face the barrier is rough, as the potential's slope in the semiconductor's middle is followed in a straight line to the face", "every interface is clean and at 0 K; the search lets the outer 3 to 4 Å of each crystal mix, which for a reactive metal can take up most or all of the contact, as that may be only 11 Å thick", "the search is short and can miss the lowest arrangement, and the barriers have no image lowering or band bending", "the k-mesh is shifted to leave out the zone's centre, so states at a band's very edge aren't sampled; a negative barrier means that the Fermi level lies in the band, and its size is rough", "VASP supplied the band edges' small steps from the k-mesh to the true extrema, and the spin–orbit shift", "in choosing the cells, any more or less N than a stoichiometric face has was priced at whichever end of the semiconductor's range of chemical potentials favours it least", "the search could add or remove outer atoms, so the element that meets the contact needn't be the one that usually ends this face"], "caution": "Some of these results are doubtful; see the notes after them.", "electron_barrier_eV": 2.39, "hole_barrier_eV": 0.76, "hse06_band_gap_eV": 3.15, "interface_energy_J_per_m2": 1.87, "interface_energy_with_no_reservoir_J_per_m2": 1.87, "values_are": "means over the cells", "cells_without_a_result": 0, "barrier_standard_error_eV": 0.16, "barrier_standard_error_is": "from the 0.27 eV by which such a contact's cells usually scatter", "chemical_potentials_against_the_elements_eV": {"Ga": -0.65, "N": -0.65, "Cu": 0.0}, "cells": [{"contact_face": "(111)", "contact_strains_percent": [-3.7, -3.7], "area_angstrom2": 61.6, "formula": "Cu80Ga63N63", "electron_barrier_eV": 2.23, "hole_barrier_eV": 0.92, "interface_energy_J_per_m2": 1.7, "rough_electron_barrier_at_the_opposite_face_eV": 1.28, "k_mesh": [4, 4, 1], "largest_force_eV_per_angstrom": 0.038, "relaxation_settled": true, "thickest_mixed_layer_angstrom": 0.0, "contact_atoms": 80, "contact_atoms_over_3.6_angstrom_from_the_semiconductors": 60, "structure_from_the_learned_potential": {"lattice_angstrom": [[6.377, 5.523, 0.0], [-7.971, 2.761, 0.0], [4.186, 1.939, 38.203]], "species": ["Cu", "Cu", "Cu", "Cu", "Cu", "Cu", "Cu", "Cu", "Cu", "Cu", "Cu", "Cu", "Cu", "Cu", "Cu", "Cu", "Cu", "Cu", "Cu", "Cu", "Cu", "Cu", "Cu", "Cu", "Ga", "Ga", "Ga", "Ga", "Ga", "Ga", "Ga", "N", "N", "N", "N", "N", "N", "N", "Ga", "Ga", "Ga", "Ga", "Ga", "Ga", "Ga", "N", "N", "N", "N", "N", "N", "N", "Ga", "Ga", "Ga", "Ga", "Ga", "Ga", "Ga", "N", "N", "N", "N", "N", "N", "N", "Ga", "Ga", "Ga", "Ga", "Ga", "Ga", "Ga", "N", "N", "N", "N", "N", "N", "N", "Ga", "Ga", "Ga", "Ga", "Ga", "Ga", "Ga", "N", "N", "N", "N", "N", "N", "N", "Ga", "Ga", "Ga", "Ga", "Ga", "Ga", "Ga", "N", "N", "N", "N", "N", "N", "N", "Ga", "Ga", "Ga", "Ga", "Ga", "Ga", "Ga", "N", "N", "N", "N", "N", "N", "N", "Ga", "Ga", "Ga", "Ga", "Ga", "Ga", "Ga", "N", "N", "N", "N", "N", "N", "N", "Ga", "Ga", "Ga", "Ga", "Ga", "Ga", "Ga", "N", "N", "N", "N", "N", "N", "N", "Cu", "Cu", "Cu", "Cu", "Cu", "Cu", "Cu", "Cu", "Cu", "Cu", "Cu", "Cu", "Cu", "Cu", "Cu", "Cu", "Cu", "Cu", "Cu", "Cu", "Cu", "Cu", "Cu", "Cu", "Cu", "Cu", "Cu", "Cu", "Cu", "Cu", "Cu", "Cu", "Cu", "Cu", "Cu", "Cu", "Cu", "Cu", "Cu", "Cu", "Cu", "Cu", "Cu", "Cu", "Cu", "Cu", "Cu", "Cu", "Cu", "Cu", "Cu", "Cu", "Cu", "Cu", "Cu", "Cu"], "cartesian_positions_angstrom": [[-3.698, 3.631, -15.228], [1.872, 6.84, -15.238], [-6.106, 3.17, -15.231], [-2.116, 1.787, -15.188], [-0.515, 6.393, -15.185], [2.673, 2.701, -15.178], [-2.898, 5.934, -15.148], [3.467, 4.995, -15.16], [5.848, 5.475, -15.151], [-1.302, 4.096, -15.152], [1.081, 4.536, -15.157], [0.269, 2.249, -15.151], [-4.769, 2.708, -13.186], [3.191, 6.387, -13.093], [-2.377, 3.155, -13.087], [-3.965, 5.003, -13.078], [-0.78, 7.78, -13.078], [0.799, 5.936, -13.085], [1.62, 1.794, -13.072], [4.796, 4.551, -12.968], [-1.582, 5.466, -12.976], [-0.781, 1.328, -12.98], [2.403, 4.094, -12.98], [0.014, 3.627, -12.933], [-1.583, 2.748, -10.731], [6.365, 5.523, -10.733], [1.599, 2.768, -10.731], [-3.175, 5.527, -10.734], [-0.012, 5.515, -10.73], [3.191, 5.503, -10.732], [-4.781, 2.758, -10.728], [-3.182, 3.676, -10.067], [-6.378, 3.681, -10.067], [1.592, 6.434, -10.067], [0.001, 3.677, -10.053], [-1.6, 0.915, -10.045], [3.193, 3.671, -10.044], [-1.591, 6.445, -10.042], [-6.378, 3.68, -8.097], [-3.186, 3.679, -8.097], [1.594, 6.437, -8.097], [-1.595, 0.917, -8.084], [3.19, 3.676, -8.084], [-1.593, 6.442, -8.083], [0.001, 3.679, -8.086], [-4.783, 2.757, -7.472], [-1.595, 2.759, -7.464], [3.187, 5.518, -7.463], [-3.187, 5.517, -7.462], [0.001, 5.519, -7.462], [1.594, 2.756, -7.462], [0.001, -0.001, -7.462], [-4.781, 2.761, -5.51], [-3.188, 5.521, -5.504], [-1.594, 2.76, -5.505], [0.002, 5.521, -5.504], [0.001, -0.0, -5.504], [1.595, 2.76, -5.504], [3.188, 5.522, -5.505], [-6.376, 3.68, -4.874], [3.189, 3.681, -4.874], [-3.188, 3.68, -4.874], [-1.594, 6.441, -4.874], [-1.594, 0.918, -4.874], [-0.001, 3.68, -4.874], [1.594, 6.444, -4.874], [-6.377, 3.682, -2.917], [3.188, 3.682, -2.917], [-3.188, 3.682, -2.917], [-1.594, 6.443, -2.917], [-1.594, 0.92, -2.917], [0.0, 3.682, -2.917], [1.594, 6.443, -2.917], [-4.783, 2.761, -2.277], [-3.188, 5.522, -2.277], [-1.594, 2.761, -2.277], [0.0, 5.522, -2.277], [0.0, 0.0, -2.277], [1.594, 2.761, -2.277], [3.188, 5.522, -2.277], [-4.783, 2.761, -0.32], [-3.188, 5.522, -0.32], [-1.594, 2.761, -0.32], [0.0, 5.522, -0.32], [0.0, 0.0, -0.32], [1.594, 2.761, -0.32], [3.188, 5.522, -0.32], [-6.377, 3.682, 0.32], [3.188, 3.682, 0.32], [-3.188, 3.682, 0.32], [-1.594, 6.443, 0.32], [-1.594, 0.92, 0.32], [0.0, 3.682, 0.32], [1.594, 6.443, 0.32], [-6.377, 3.682, 2.277], [3.188, 3.682, 2.277], [-3.188, 3.682, 2.277], [-1.594, 6.443, 2.277], [-1.594, 0.92, 2.277], [0.0, 3.682, 2.277], [1.594, 6.443, 2.277], [-4.783, 2.761, 2.917], [-3.188, 5.522, 2.917], [-1.594, 2.761, 2.917], [0.0, 5.522, 2.917], [0.0, 0.0, 2.917], [1.594, 2.761, 2.917], [3.188, 5.522, 2.917], [-4.783, 2.763, 4.872], [-3.188, 5.525, 4.876], [-1.594, 2.765, 4.876], [0.003, 5.524, 4.872], [0.003, 0.001, 4.877], [1.595, 2.764, 4.876], [3.187, 5.528, 4.873], [-6.373, 3.683, 5.506], [3.188, 3.688, 5.499], [-3.193, 3.681, 5.501], [-1.589, 6.441, 5.501], [-1.595, 0.921, 5.499], [0.001, 3.687, 5.505], [1.592, 6.447, 5.511], [3.184, 3.689, 7.459], [-1.595, 0.924, 7.459], [-1.582, 6.441, 7.464], [-3.196, 3.678, 7.464], [1.586, 6.452, 7.476], [-6.367, 3.682, 7.471], [0.002, 3.691, 7.47], [-3.189, 5.528, 8.053], [-1.593, 8.285, 8.061], [-1.597, 2.765, 8.063], [1.595, 2.763, 8.076], [3.177, 5.532, 8.093], [0.008, 5.528, 8.122], [-4.781, 2.757, 8.126], [-3.185, 5.527, 10.009], [-7.961, 2.765, 10.021], [-1.6, 2.765, 10.028], [1.591, 2.767, 10.048], [3.198, 5.518, 10.053], [0.004, 5.508, 10.114], [-4.759, 2.774, 10.121], [-1.589, 0.924, 10.61], [3.188, 3.677, 10.628], [-1.598, 6.459, 10.636], [-3.166, 3.702, 10.646], [-0.006, 3.666, 10.646], [-6.38, 3.682, 10.652], [1.582, 6.453, 10.826], [-1.319, 0.908, 12.501], [-2.008, 6.518, 12.507], [-2.933, 4.035, 12.511], [3.335, 3.426, 12.52], [-0.262, 3.368, 12.513], [1.327, 1.248, 12.524], [2.527, 5.857, 12.553], [0.462, 7.099, 12.528], [-3.229, 5.562, 14.489], [-0.055, 1.893, 14.496], [-4.065, 3.271, 14.525], [0.791, 4.204, 14.531], [2.337, 2.356, 14.528], [-2.464, 1.444, 14.542], [5.54, 5.11, 14.54], [-0.817, 6.018, 14.542], [-1.63, 3.726, 14.548], [3.17, 4.67, 14.598], [-6.439, 2.8, 14.609], [1.547, 6.503, 14.664], [2.884, 6.035, 16.72], [-0.311, 3.27, 16.647], [-2.712, 2.812, 16.654], [-5.096, 2.359, 16.716], [-1.114, 7.403, 16.692], [0.482, 5.564, 16.693], [-1.912, 5.11, 16.656], [-4.304, 4.656, 16.653], [1.276, 1.432, 16.676], [-1.107, 0.966, 16.654], [4.477, 4.182, 16.683], [2.083, 3.733, 16.676], [-3.763, 1.893, 18.814], [-0.585, 4.645, 18.77], [-2.979, 4.19, 18.771], [-5.366, 3.733, 18.808], [0.217, 0.501, 18.794], [0.22, 6.95, 18.804], [-2.177, 6.485, 18.798], [3.399, 3.269, 18.795], [1.01, 2.806, 18.779], [-1.378, 2.343, 18.762], [4.208, 5.567, 18.806], [1.812, 5.11, 18.802], [-4.036, 3.273, 20.922], [-0.847, 6.026, 20.883], [-3.25, 5.569, 20.902], [2.335, 2.345, 20.916], [-0.05, 1.876, 20.891], [-6.424, 2.803, 20.922], [5.529, 5.101, 20.921], [3.138, 4.65, 20.919], [0.747, 4.185, 20.875], [-1.648, 3.724, 20.864], [-2.434, 1.425, 20.916], [1.554, 6.494, 20.914]]}, "structure_relaxed_in_r2scan": {"lattice_angstrom": [[6.377, 5.523, 0.0], [-7.971, 2.761, 0.0], [4.207, 1.882, 38.213]], "species": ["Cu", "Cu", "Cu", "Cu", "Cu", "Cu", "Cu", "Cu", "Cu", "Cu", "Cu", "Cu", "Cu", "Cu", "Cu", "Cu", "Cu", "Cu", "Cu", "Cu", "Cu", "Cu", "Cu", "Cu", "Ga", "Ga", "Ga", "Ga", "Ga", "Ga", "Ga", "N", "N", "N", "N", "N", "N", "N", "Ga", "Ga", "Ga", "Ga", "Ga", "Ga", "Ga", "N", "N", "N", "N", "N", "N", "N", "Ga", "Ga", "Ga", "Ga", "Ga", "Ga", "Ga", "N", "N", "N", "N", "N", "N", "N", "Ga", "Ga", "Ga", "Ga", "Ga", "Ga", "Ga", "N", "N", "N", "N", "N", "N", "N", "Ga", "Ga", "Ga", "Ga", "Ga", "Ga", "Ga", "N", "N", "N", "N", "N", "N", "N", "Ga", "Ga", "Ga", "Ga", "Ga", "Ga", "Ga", "N", "N", "N", "N", "N", "N", "N", "Ga", "Ga", "Ga", "Ga", "Ga", "Ga", "Ga", "N", "N", "N", "N", "N", "N", "N", "Ga", "Ga", "Ga", "Ga", "Ga", "Ga", "Ga", "N", "N", "N", "N", "N", "N", "N", "Ga", "Ga", "Ga", "Ga", "Ga", "Ga", "Ga", "N", "N", "N", "N", "N", "N", "N", "Cu", "Cu", "Cu", "Cu", "Cu", "Cu", "Cu", "Cu", "Cu", "Cu", "Cu", "Cu", "Cu", "Cu", "Cu", "Cu", "Cu", "Cu", "Cu", "Cu", "Cu", "Cu", "Cu", "Cu", "Cu", "Cu", "Cu", "Cu", "Cu", "Cu", "Cu", "Cu", "Cu", "Cu", "Cu", "Cu", "Cu", "Cu", "Cu", "Cu", "Cu", "Cu", "Cu", "Cu", "Cu", "Cu", "Cu", "Cu", "Cu", "Cu", "Cu", "Cu", "Cu", "Cu", "Cu", "Cu"], "cartesian_positions_angstrom": [[-3.699, 3.647, -15.231], [1.868, 6.851, -15.247], [-6.112, 3.185, -15.237], [-2.123, 1.804, -15.195], [-0.519, 6.41, -15.196], [2.669, 2.713, -15.183], [-2.9, 5.951, -15.155], [3.463, 5.005, -15.163], [5.841, 5.493, -15.16], [-1.309, 4.115, -15.162], [1.076, 4.55, -15.168], [0.263, 2.268, -15.157], [-4.77, 2.699, -13.198], [3.185, 6.374, -13.115], [-2.376, 3.147, -13.086], [-3.961, 4.994, -13.084], [-0.786, 7.773, -13.093], [0.797, 5.923, -13.089], [1.618, 1.784, -13.081], [4.794, 4.539, -12.957], [-1.58, 5.459, -12.976], [-0.788, 1.317, -12.99], [2.401, 4.079, -12.986], [0.013, 3.618, -12.904], [-1.578, 2.752, -10.728], [6.371, 5.518, -10.744], [1.601, 2.77, -10.733], [-3.172, 5.528, -10.745], [-0.012, 5.514, -10.734], [3.191, 5.505, -10.743], [-4.778, 2.76, -10.735], [-3.18, 3.679, -10.066], [-6.376, 3.682, -10.067], [1.594, 6.435, -10.069], [0.005, 3.677, -10.038], [-1.595, 0.914, -10.054], [3.197, 3.674, -10.048], [-1.59, 6.444, -10.04], [-6.376, 3.679, -8.102], [-3.185, 3.679, -8.101], [1.595, 6.438, -8.104], [-1.592, 0.916, -8.093], [3.19, 3.678, -8.09], [-1.592, 6.439, -8.087], [0.002, 3.678, -8.083], [-4.781, 2.758, -7.472], [-1.594, 2.758, -7.463], [3.189, 5.52, -7.465], [-3.187, 5.517, -7.462], [0.004, 5.52, -7.461], [1.596, 2.756, -7.461], [0.002, -0.002, -7.463], [-4.782, 2.759, -5.509], [-3.188, 5.52, -5.504], [-1.594, 2.759, -5.504], [0.002, 5.522, -5.503], [0.002, -0.001, -5.504], [1.596, 2.758, -5.503], [3.189, 5.521, -5.505], [-6.375, 3.679, -4.875], [3.189, 3.68, -4.875], [-3.189, 3.679, -4.876], [-1.594, 6.442, -4.876], [-1.594, 0.919, -4.876], [0.001, 3.68, -4.876], [1.596, 6.442, -4.876], [-6.377, 3.682, -2.917], [3.188, 3.682, -2.917], [-3.188, 3.682, -2.917], [-1.594, 6.443, -2.917], [-1.594, 0.92, -2.917], [0.0, 3.682, -2.917], [1.594, 6.443, -2.917], [-4.783, 2.761, -2.277], [-3.188, 5.522, -2.277], [-1.594, 2.761, -2.277], [0.0, 5.522, -2.277], [0.0, 0.0, -2.277], [1.594, 2.761, -2.277], [3.188, 5.522, -2.277], [-4.783, 2.761, -0.32], [-3.188, 5.522, -0.32], [-1.594, 2.761, -0.32], [0.0, 5.522, -0.32], [0.0, 0.0, -0.32], [1.594, 2.761, -0.32], [3.188, 5.522, -0.32], [-6.377, 3.682, 0.32], [3.188, 3.682, 0.32], [-3.188, 3.682, 0.32], [-1.594, 6.443, 0.32], [-1.594, 0.92, 0.32], [0.0, 3.682, 0.32], [1.594, 6.443, 0.32], [-6.377, 3.682, 2.277], [3.188, 3.682, 2.277], [-3.188, 3.682, 2.277], [-1.594, 6.443, 2.277], [-1.594, 0.92, 2.277], [0.0, 3.682, 2.277], [1.594, 6.443, 2.277], [-4.783, 2.761, 2.917], [-3.188, 5.522, 2.917], [-1.594, 2.761, 2.917], [0.0, 5.522, 2.917], [0.0, 0.0, 2.917], [1.594, 2.761, 2.917], [3.188, 5.522, 2.917], [-4.783, 2.762, 4.871], [-3.187, 5.524, 4.876], [-1.594, 2.764, 4.876], [0.002, 5.523, 4.872], [0.003, 0.0, 4.876], [1.594, 2.763, 4.875], [3.187, 5.526, 4.872], [-6.373, 3.683, 5.506], [3.188, 3.687, 5.5], [-3.192, 3.682, 5.502], [-1.589, 6.442, 5.503], [-1.595, 0.92, 5.499], [0.001, 3.686, 5.506], [1.593, 6.446, 5.51], [3.185, 3.687, 7.456], [-1.595, 0.924, 7.455], [-1.582, 6.442, 7.46], [-3.194, 3.679, 7.46], [1.587, 6.451, 7.468], [-6.367, 3.681, 7.466], [0.002, 3.688, 7.466], [-3.186, 5.528, 8.064], [-1.593, 8.286, 8.07], [-1.596, 2.764, 8.072], [1.596, 2.761, 8.083], [3.179, 5.531, 8.095], [0.009, 5.526, 8.125], [-4.779, 2.757, 8.127], [-3.182, 5.528, 10.015], [-7.961, 2.766, 10.024], [-1.602, 2.763, 10.033], [1.592, 2.767, 10.046], [3.197, 5.517, 10.045], [0.005, 5.505, 10.105], [-4.756, 2.775, 10.109], [-1.593, 0.922, 10.624], [3.189, 3.68, 10.633], [-1.588, 6.462, 10.649], [-3.168, 3.703, 10.653], [-0.004, 3.666, 10.652], [-6.377, 3.677, 10.663], [1.583, 6.455, 10.83], [-1.282, 0.917, 12.502], [-2.041, 6.538, 12.505], [-2.966, 4.051, 12.514], [3.306, 3.423, 12.52], [-0.261, 3.375, 12.512], [1.38, 1.299, 12.521], [2.555, 5.917, 12.542], [0.437, 7.097, 12.49], [-3.24, 5.582, 14.501], [-0.061, 1.909, 14.493], [-4.074, 3.288, 14.532], [0.781, 4.221, 14.522], [2.332, 2.373, 14.537], [-2.473, 1.464, 14.531], [5.523, 5.128, 14.548], [-0.832, 6.037, 14.538], [-1.64, 3.749, 14.538], [3.156, 4.687, 14.603], [-6.451, 2.818, 14.597], [1.534, 6.521, 14.647], [2.878, 6.036, 16.708], [-0.312, 3.274, 16.65], [-2.713, 2.81, 16.662], [-5.103, 2.358, 16.701], [-1.118, 7.402, 16.686], [0.479, 5.565, 16.685], [-1.912, 5.11, 16.664], [-4.305, 4.655, 16.663], [1.272, 1.433, 16.673], [-1.111, 0.968, 16.656], [4.475, 4.185, 16.692], [2.081, 3.735, 16.68], [-3.764, 1.89, 18.807], [-0.583, 4.643, 18.778], [-2.974, 4.184, 18.78], [-5.362, 3.728, 18.808], [0.218, 0.493, 18.79], [0.22, 6.946, 18.809], [-2.176, 6.479, 18.804], [3.4, 3.263, 18.801], [1.012, 2.802, 18.784], [-1.374, 2.339, 18.766], [4.208, 5.563, 18.8], [1.813, 5.108, 18.808], [-4.028, 3.249, 20.928], [-0.84, 6.001, 20.894], [-3.242, 5.545, 20.908], [2.339, 2.323, 20.925], [-0.045, 1.851, 20.89], [-6.419, 2.78, 20.927], [5.535, 5.078, 20.921], [3.145, 4.626, 20.924], [0.75, 4.163, 20.883], [-1.641, 3.7, 20.875], [-2.428, 1.401, 20.911], [1.56, 6.472, 20.916]]}}, {"contact_face": "(110)", "contact_strains_percent": [1.4, -4.0], "area_angstrom2": 70.4, "formula": "Cu79Ga72N72", "electron_barrier_eV": 2.27, "hole_barrier_eV": 0.88, "interface_energy_J_per_m2": 2.16, "rough_electron_barrier_at_the_opposite_face_eV": 1.04, "k_mesh": [4, 4, 1], "largest_force_eV_per_angstrom": 0.065, "relaxation_settled": true, "thickest_mixed_layer_angstrom": 0.0, "contact_atoms": 79, "contact_atoms_over_3.6_angstrom_from_the_semiconductors": 52, "structure_from_the_learned_potential": {"lattice_angstrom": [[6.377, 5.523, 0.0], [-6.377, 5.523, 0.0], [-1.567, 4.141, 36.768]], "species": ["Cu", "Cu", "Cu", "Cu", "Cu", "Cu", "Cu", "Cu", "Cu", "Cu", "Cu", "Cu", "Cu", "Cu", "Cu", "Cu", "Cu", "Cu", "Cu", "Cu", "Cu", "Cu", "Cu", "Cu", "Ga", "Ga", "Ga", "Ga", "Ga", "Ga", "Ga", "Ga", "N", "N", "N", "N", "N", "N", "N", "N", "Ga", "Ga", "Ga", "Ga", "Ga", "Ga", "Ga", "Ga", "N", "N", "N", "N", "N", "N", "N", "N", "Ga", "Ga", "Ga", "Ga", "Ga", "Ga", "Ga", "Ga", "N", "N", "N", "N", "N", "N", "N", "N", "Ga", "Ga", "Ga", "Ga", "Ga", "Ga", "Ga", "Ga", "N", "N", "N", "N", "N", "N", "N", "N", "Ga", "Ga", "Ga", "Ga", "Ga", "Ga", "Ga", "Ga", "N", "N", "N", "N", "N", "N", "N", "N", "Ga", "Ga", "Ga", "Ga", "Ga", "Ga", "Ga", "Ga", "N", "N", "N", "N", "N", "N", "N", "N", "Ga", "Ga", "Ga", "Ga", "Ga", "Ga", "Ga", "Ga", "N", "N", "N", "N", "N", "N", "N", "N", "Ga", "Ga", "Ga", "Ga", "Ga", "Ga", "Ga", "Ga", "N", "N", "N", "N", "N", "N", "N", "N", "Ga", "Ga", "Ga", "Ga", "Ga", "Ga", "Ga", "Ga", "N", "N", "N", "N", "N", "N", "N", "N", "Cu", "Cu", "Cu", "Cu", "Cu", "Cu", "Cu", "Cu", "Cu", "Cu", "Cu", "Cu", "Cu", "Cu", "Cu", "Cu", "Cu", "Cu", "Cu", "Cu", "Cu", "Cu", "Cu", "Cu", "Cu", "Cu", "Cu", "Cu", "Cu", "Cu", "Cu", "Cu", "Cu", "Cu", "Cu", "Cu", "Cu", "Cu", "Cu", "Cu", "Cu", "Cu", "Cu", "Cu", "Cu", "Cu", "Cu", "Cu", "Cu", "Cu", "Cu", "Cu", "Cu", "Cu", "Cu"], "cartesian_positions_angstrom": [[1.546, 2.242, -15.436], [0.751, 5.751, -15.416], [-2.455, 8.456, -15.408], [3.14, 6.432, -15.395], [-4.03, 4.334, -15.392], [-1.63, 5.04, -15.403], [-0.839, 1.57, -15.373], [-0.068, 9.166, -15.366], [2.346, 4.351, -14.117], [-0.046, 3.669, -14.099], [-3.236, 6.348, -14.079], [-2.409, 2.987, -14.057], [1.533, 7.852, -14.042], [-0.854, 7.118, -14.059], [-5.654, 5.659, -14.04], [4.728, 5.007, -14.036], [1.527, 2.247, -12.998], [0.777, 5.735, -12.94], [3.146, 6.458, -12.929], [-2.502, 8.454, -12.911], [-0.83, 1.573, -12.846], [-4.03, 4.331, -12.823], [-1.609, 5.04, -12.817], [-0.084, 9.154, -12.718], [1.603, 8.28, -10.784], [0.027, 0.012, -10.791], [-3.168, 5.51, -10.756], [-1.587, 2.748, -10.746], [3.17, 5.525, -10.698], [-0.044, 5.509, -10.694], [-1.584, 8.295, -10.688], [1.602, 2.763, -10.675], [0.02, 9.217, -10.068], [4.799, 6.419, -10.067], [-3.175, 3.648, -10.073], [-4.762, 6.42, -10.078], [1.567, 6.459, -10.062], [3.186, 3.703, -10.044], [-1.614, 6.46, -10.043], [-0.005, 3.669, -10.047], [-3.187, 3.667, -8.1], [-4.778, 6.428, -8.102], [4.791, 6.436, -8.091], [0.008, 9.208, -8.087], [1.585, 6.451, -8.087], [-1.602, 6.442, -8.077], [-0.004, 3.674, -8.082], [3.188, 3.689, -8.072], [-1.591, 8.288, -7.467], [3.185, 5.531, -7.468], [1.596, 2.75, -7.472], [0.004, -0.002, -7.466], [1.593, 8.285, -7.464], [-1.596, 2.752, -7.466], [-0.004, 5.519, -7.466], [-3.19, 5.508, -7.47], [-3.189, 5.518, -5.506], [-1.592, 8.285, -5.501], [-1.594, 2.759, -5.503], [0.0, 5.521, -5.502], [1.595, 8.285, -5.501], [0.002, 0.0, -5.502], [1.595, 2.757, -5.505], [3.188, 5.526, -5.502], [-4.781, 6.44, -4.876], [3.187, 3.682, -4.879], [-3.188, 3.679, -4.875], [-1.596, 6.442, -4.878], [0.001, 9.204, -4.876], [4.783, 6.441, -4.876], [0.001, 3.679, -4.878], [1.593, 6.443, -4.876], [-4.783, 6.443, -2.917], [3.188, 3.682, -2.917], [-3.188, 3.682, -2.917], [-1.594, 6.443, -2.917], [0.0, 9.204, -2.917], [4.783, 6.443, -2.917], [0.0, 3.682, -2.917], [1.594, 6.443, -2.917], [-3.188, 5.522, -2.277], [-1.594, 8.284, -2.277], [-1.594, 2.761, -2.277], [0.0, 5.522, -2.277], [1.594, 8.284, -2.277], [0.0, 0.0, -2.277], [1.594, 2.761, -2.277], [3.188, 5.522, -2.277], [-3.188, 5.522, -0.32], [-1.594, 8.284, -0.32], [-1.594, 2.761, -0.32], [0.0, 5.522, -0.32], [1.594, 8.284, -0.32], [0.0, 0.0, -0.32], [1.594, 2.761, -0.32], [3.188, 5.522, -0.32], [-4.783, 6.443, 0.32], [3.188, 3.682, 0.32], [-3.188, 3.682, 0.32], [-1.594, 6.443, 0.32], [0.0, 9.204, 0.32], [4.783, 6.443, 0.32], [0.0, 3.682, 0.32], [1.594, 6.443, 0.32], [-4.783, 6.443, 2.277], [3.188, 3.682, 2.277], [-3.188, 3.682, 2.277], [-1.594, 6.443, 2.277], [0.0, 9.204, 2.277], [4.783, 6.443, 2.277], [0.0, 3.682, 2.277], [1.594, 6.443, 2.277], [-3.188, 5.522, 2.917], [-1.594, 8.284, 2.917], [-1.594, 2.761, 2.917], [0.0, 5.522, 2.917], [1.594, 8.284, 2.917], [0.0, 0.0, 2.917], [1.594, 2.761, 2.917], [3.188, 5.522, 2.917], [-3.193, 5.528, 4.879], [-1.591, 8.289, 4.872], [-1.593, 2.76, 4.876], [-0.001, 5.522, 4.873], [1.596, 8.29, 4.874], [0.004, 0.005, 4.876], [1.591, 2.76, 4.873], [3.193, 5.525, 4.873], [-4.786, 6.448, 5.524], [3.184, 3.68, 5.496], [-3.185, 3.685, 5.504], [-1.596, 6.449, 5.497], [0.001, 9.21, 5.508], [4.787, 6.441, 5.512], [-0.0, 3.68, 5.506], [1.595, 6.444, 5.489], [3.173, 3.678, 7.451], [1.594, 6.441, 7.443], [-1.606, 6.459, 7.454], [-0.003, 3.678, 7.469], [0.008, 9.224, 7.472], [-3.178, 3.682, 7.467], [4.803, 6.435, 7.479], [-4.791, 6.453, 7.5], [-0.012, 5.531, 8.047], [3.19, 5.515, 8.06], [1.597, 8.276, 8.063], [-1.601, 8.307, 8.076], [-3.188, 5.527, 8.081], [-1.589, 2.751, 8.095], [1.59, 2.778, 8.132], [-6.369, 5.521, 8.149], [-0.028, 5.556, 9.997], [3.201, 5.505, 10.007], [1.62, 8.252, 10.018], [-1.592, 8.345, 10.03], [-3.186, 5.539, 10.049], [-1.584, 2.734, 10.075], [1.571, 2.805, 10.128], [-6.349, 5.51, 10.173], [1.592, 6.403, 10.608], [-3.184, 3.682, 10.601], [-1.603, 6.486, 10.613], [-0.045, 3.732, 10.682], [4.774, 6.416, 10.676], [0.04, 9.164, 10.687], [-4.76, 6.473, 10.69], [3.187, 3.699, 10.783], [1.665, 5.497, 12.332], [-1.712, 7.255, 12.382], [-0.633, 4.326, 12.454], [0.536, 8.497, 12.462], [-3.222, 3.652, 12.496], [4.286, 6.055, 12.495], [-4.285, 6.777, 12.516], [3.196, 3.655, 12.836], [0.904, 3.01, 13.706], [-0.932, 9.84, 13.734], [2.393, 7.222, 13.762], [-1.535, 2.417, 13.785], [-4.895, 4.887, 13.792], [-2.452, 5.563, 13.806], [-0.01, 6.393, 13.801], [-1.706, 7.804, 14.834], [1.68, 5.007, 14.84], [-0.017, 0.902, 14.901], [3.971, 5.762, 14.92], [-4.006, 7.075, 14.926], [0.709, 8.451, 15.001], [-0.75, 4.353, 15.013], [-3.22, 3.632, 15.057], [2.358, 7.082, 16.282], [-4.816, 5.045, 16.287], [-0.833, 9.884, 16.239], [-1.605, 2.256, 16.293], [-2.403, 5.726, 16.296], [0.798, 2.936, 16.241], [-0.022, 6.403, 16.27], [3.175, 3.646, 16.195], [-3.213, 3.648, 17.565], [-3.995, 7.106, 17.529], [-0.022, 0.89, 17.543], [-0.814, 4.322, 17.547], [-1.611, 7.804, 17.492], [1.574, 5.005, 17.489], [0.771, 8.492, 17.534], [3.954, 5.711, 17.521], [-2.406, 5.722, 18.835], [3.172, 3.644, 18.794], [0.779, 2.949, 18.815], [-0.021, 6.403, 18.797], [-0.82, 9.869, 18.805], [2.361, 7.091, 18.817], [-4.803, 5.041, 18.831], [-1.623, 2.261, 18.838], [-1.61, 7.794, 20.088], [3.959, 5.719, 20.096], [1.573, 5.011, 20.075], [0.773, 8.484, 20.091], [-0.024, 0.9, 20.115], [-3.218, 3.646, 20.124], [-3.996, 7.104, 20.112], [-0.823, 4.322, 20.113]]}, "structure_relaxed_in_r2scan": {"lattice_angstrom": [[6.377, 5.523, 0.0], [-6.377, 5.523, 0.0], [-1.558, 4.138, 36.774]], "species": ["Cu", "Cu", "Cu", "Cu", "Cu", "Cu", "Cu", "Cu", "Cu", "Cu", "Cu", "Cu", "Cu", "Cu", "Cu", "Cu", "Cu", "Cu", "Cu", "Cu", "Cu", "Cu", "Cu", "Cu", "Ga", "Ga", "Ga", "Ga", "Ga", "Ga", "Ga", "Ga", "N", "N", "N", "N", "N", "N", "N", "N", "Ga", "Ga", "Ga", "Ga", "Ga", "Ga", "Ga", "Ga", "N", "N", "N", "N", "N", "N", "N", "N", "Ga", "Ga", "Ga", "Ga", "Ga", "Ga", "Ga", "Ga", "N", "N", "N", "N", "N", "N", "N", "N", "Ga", "Ga", "Ga", "Ga", "Ga", "Ga", "Ga", "Ga", "N", "N", "N", "N", "N", "N", "N", "N", "Ga", "Ga", "Ga", "Ga", "Ga", "Ga", "Ga", "Ga", "N", "N", "N", "N", "N", "N", "N", "N", "Ga", "Ga", "Ga", "Ga", "Ga", "Ga", "Ga", "Ga", "N", "N", "N", "N", "N", "N", "N", "N", "Ga", "Ga", "Ga", "Ga", "Ga", "Ga", "Ga", "Ga", "N", "N", "N", "N", "N", "N", "N", "N", "Ga", "Ga", "Ga", "Ga", "Ga", "Ga", "Ga", "Ga", "N", "N", "N", "N", "N", "N", "N", "N", "Ga", "Ga", "Ga", "Ga", "Ga", "Ga", "Ga", "Ga", "N", "N", "N", "N", "N", "N", "N", "N", "Cu", "Cu", "Cu", "Cu", "Cu", "Cu", "Cu", "Cu", "Cu", "Cu", "Cu", "Cu", "Cu", "Cu", "Cu", "Cu", "Cu", "Cu", "Cu", "Cu", "Cu", "Cu", "Cu", "Cu", "Cu", "Cu", "Cu", "Cu", "Cu", "Cu", "Cu", "Cu", "Cu", "Cu", "Cu", "Cu", "Cu", "Cu", "Cu", "Cu", "Cu", "Cu", "Cu", "Cu", "Cu", "Cu", "Cu", "Cu", "Cu", "Cu", "Cu", "Cu", "Cu", "Cu", "Cu"], "cartesian_positions_angstrom": [[1.542, 2.248, -15.437], [0.743, 5.757, -15.42], [-2.457, 8.46, -15.415], [3.134, 6.436, -15.396], [-4.032, 4.334, -15.396], [-1.632, 5.043, -15.409], [-0.843, 1.576, -15.382], [-0.072, 9.165, -15.38], [2.342, 4.358, -14.127], [-0.051, 3.671, -14.107], [-3.24, 6.346, -14.093], [-2.409, 2.988, -14.054], [1.535, 7.86, -14.042], [-0.856, 7.124, -14.068], [-5.66, 5.661, -14.044], [4.725, 5.014, -14.048], [1.528, 2.244, -13.005], [0.778, 5.74, -12.945], [3.144, 6.462, -12.927], [-2.504, 8.47, -12.917], [-0.83, 1.57, -12.842], [-4.033, 4.333, -12.815], [-1.612, 5.045, -12.807], [-0.087, 9.156, -12.734], [1.603, 8.289, -10.793], [0.022, 0.011, -10.792], [-3.166, 5.504, -10.764], [-1.584, 2.745, -10.76], [3.168, 5.526, -10.704], [-0.052, 5.506, -10.712], [-1.587, 8.291, -10.702], [1.602, 2.762, -10.692], [0.015, 9.216, -10.063], [4.796, 6.42, -10.059], [-3.171, 3.646, -10.06], [-4.762, 6.419, -10.071], [1.562, 6.462, -10.067], [3.183, 3.704, -10.039], [-1.615, 6.46, -10.032], [-0.003, 3.67, -10.042], [-3.184, 3.67, -8.104], [-4.774, 6.43, -8.11], [4.793, 6.44, -8.098], [0.007, 9.209, -8.097], [1.585, 6.453, -8.102], [-1.601, 6.443, -8.084], [-0.001, 3.677, -8.092], [3.189, 3.69, -8.083], [-1.591, 8.289, -7.463], [3.185, 5.533, -7.468], [1.598, 2.752, -7.469], [0.006, -0.0, -7.464], [1.594, 8.287, -7.463], [-1.592, 2.755, -7.461], [-0.001, 5.522, -7.464], [-3.188, 5.511, -7.463], [-3.189, 5.518, -5.506], [-1.593, 8.285, -5.503], [-1.594, 2.759, -5.504], [0.001, 5.522, -5.506], [1.595, 8.284, -5.505], [0.002, -0.0, -5.505], [1.595, 2.757, -5.508], [3.188, 5.526, -5.507], [-4.781, 6.441, -4.875], [3.188, 3.683, -4.879], [-3.188, 3.679, -4.874], [-1.595, 6.442, -4.878], [0.001, 9.204, -4.875], [4.784, 6.441, -4.876], [0.001, 3.68, -4.877], [1.594, 6.443, -4.876], [-4.783, 6.443, -2.917], [3.188, 3.682, -2.917], [-3.188, 3.682, -2.917], [-1.594, 6.443, -2.917], [0.0, 9.204, -2.917], [4.783, 6.443, -2.917], [0.0, 3.682, -2.917], [1.594, 6.443, -2.917], [-3.188, 5.522, -2.277], [-1.594, 8.284, -2.277], [-1.594, 2.761, -2.277], [0.0, 5.522, -2.277], [1.594, 8.284, -2.277], [0.0, 0.0, -2.277], [1.594, 2.761, -2.277], [3.188, 5.522, -2.277], [-3.188, 5.522, -0.32], [-1.594, 8.284, -0.32], [-1.594, 2.761, -0.32], [0.0, 5.522, -0.32], [1.594, 8.284, -0.32], [0.0, 0.0, -0.32], [1.594, 2.761, -0.32], [3.188, 5.522, -0.32], [-4.783, 6.443, 0.32], [3.188, 3.682, 0.32], [-3.188, 3.682, 0.32], [-1.594, 6.443, 0.32], [0.0, 9.204, 0.32], [4.783, 6.443, 0.32], [0.0, 3.682, 0.32], [1.594, 6.443, 0.32], [-4.783, 6.443, 2.277], [3.188, 3.682, 2.277], [-3.188, 3.682, 2.277], [-1.594, 6.443, 2.277], [0.0, 9.204, 2.277], [4.783, 6.443, 2.277], [0.0, 3.682, 2.277], [1.594, 6.443, 2.277], [-3.188, 5.522, 2.917], [-1.594, 8.284, 2.917], [-1.594, 2.761, 2.917], [0.0, 5.522, 2.917], [1.594, 8.284, 2.917], [0.0, 0.0, 2.917], [1.594, 2.761, 2.917], [3.188, 5.522, 2.917], [-3.194, 5.527, 4.881], [-1.594, 8.29, 4.875], [-1.594, 2.759, 4.879], [-0.004, 5.523, 4.876], [1.595, 8.287, 4.877], [0.002, 0.004, 4.878], [1.59, 2.759, 4.875], [3.192, 5.523, 4.876], [-4.787, 6.448, 5.522], [3.182, 3.68, 5.496], [-3.186, 3.684, 5.501], [-1.598, 6.451, 5.495], [0.0, 9.21, 5.505], [4.786, 6.441, 5.51], [-0.0, 3.681, 5.504], [1.595, 6.443, 5.488], [3.172, 3.679, 7.451], [1.594, 6.44, 7.441], [-1.608, 6.459, 7.453], [-0.004, 3.678, 7.467], [0.005, 9.221, 7.469], [-3.178, 3.683, 7.464], [4.801, 6.433, 7.478], [-4.794, 6.453, 7.498], [-0.012, 5.532, 8.043], [3.189, 5.515, 8.063], [1.598, 8.277, 8.06], [-1.603, 8.308, 8.078], [-3.19, 5.528, 8.079], [-1.59, 2.751, 8.094], [1.588, 2.779, 8.131], [-6.37, 5.518, 8.147], [-0.03, 5.559, 9.99], [3.202, 5.505, 10.012], [1.621, 8.255, 10.012], [-1.6, 8.346, 10.031], [-3.192, 5.537, 10.046], [-1.585, 2.736, 10.074], [1.569, 2.804, 10.127], [-6.35, 5.508, 10.166], [1.59, 6.406, 10.6], [-3.184, 3.682, 10.602], [-1.607, 6.483, 10.608], [-0.045, 3.738, 10.685], [4.777, 6.418, 10.668], [0.037, 9.159, 10.69], [-4.768, 6.473, 10.685], [3.18, 3.7, 10.784], [1.664, 5.495, 12.315], [-1.712, 7.249, 12.37], [-0.654, 4.342, 12.437], [0.545, 8.489, 12.451], [-3.226, 3.656, 12.492], [4.3, 6.068, 12.482], [-4.289, 6.761, 12.5], [3.202, 3.656, 12.845], [0.89, 3.009, 13.698], [-0.926, 9.833, 13.736], [2.396, 7.218, 13.759], [-1.54, 2.422, 13.8], [-4.892, 4.885, 13.805], [-2.452, 5.568, 13.814], [-0.005, 6.392, 13.797], [-1.7, 7.798, 14.841], [1.68, 5.002, 14.837], [-0.021, 0.9, 14.899], [3.974, 5.758, 14.92], [-4.014, 7.079, 14.929], [0.709, 8.449, 15.006], [-0.746, 4.354, 15.018], [-3.223, 3.632, 15.066], [2.363, 7.079, 16.284], [-4.812, 5.05, 16.297], [-0.829, 9.892, 16.245], [-1.608, 2.255, 16.301], [-2.405, 5.726, 16.304], [0.797, 2.932, 16.243], [-0.02, 6.4, 16.274], [3.178, 3.647, 16.192], [-3.214, 3.647, 17.574], [-3.989, 7.11, 17.538], [-0.02, 0.895, 17.549], [-0.817, 4.319, 17.55], [-1.605, 7.809, 17.492], [1.576, 4.999, 17.49], [0.776, 8.494, 17.533], [3.956, 5.71, 17.532], [-2.401, 5.722, 18.842], [3.174, 3.642, 18.794], [0.779, 2.947, 18.818], [-0.017, 6.4, 18.796], [-0.814, 9.869, 18.804], [2.361, 7.094, 18.816], [-4.801, 5.05, 18.834], [-1.619, 2.261, 18.845], [-1.602, 7.797, 20.092], [3.959, 5.716, 20.1], [1.577, 5.012, 20.081], [0.776, 8.486, 20.098], [-0.021, 0.898, 20.127], [-3.216, 3.648, 20.136], [-3.994, 7.108, 20.123], [-0.813, 4.32, 20.127]]}}, {"contact_face": "(111)", "contact_strains_percent": [-4.7, -4.7], "area_angstrom2": 35.2, "formula": "Cu46Ga36N36", "electron_barrier_eV": 2.67, "hole_barrier_eV": 0.48, "interface_energy_J_per_m2": 1.75, "rough_electron_barrier_at_the_opposite_face_eV": 1.15, "k_mesh": [6, 6, 1], "largest_force_eV_per_angstrom": 0.077, "relaxation_settled": true, "thickest_mixed_layer_angstrom": 0.0, "contact_atoms": 46, "contact_atoms_over_3.6_angstrom_from_the_semiconductors": 35, "structure_from_the_learned_potential": {"lattice_angstrom": [[6.377, 0.0, 0.0], [3.188, 5.523, 0.0], [-1.897, -2.199, 38.276]], "species": ["Cu", "Cu", "Cu", "Cu", "Cu", "Cu", "Cu", "Cu", "Cu", "Cu", "Cu", "Cu", "Cu", "Cu", "Ga", "Ga", "Ga", "Ga", "N", "N", "N", "N", "Ga", "Ga", "Ga", "Ga", "N", "N", "N", "N", "Ga", "Ga", "Ga", "Ga", "N", "N", "N", "N", "Ga", "Ga", "Ga", "Ga", "N", "N", "N", "N", "Ga", "Ga", "Ga", "Ga", "N", "N", "N", "N", "Ga", "Ga", "Ga", "Ga", "N", "N", "N", "N", "Ga", "Ga", "Ga", "Ga", "N", "N", "N", "N", "Ga", "Ga", "Ga", "Ga", "N", "N", "N", "N", "Ga", "Ga", "Ga", "Ga", "N", "N", "N", "N", "Cu", "Cu", "Cu", "Cu", "Cu", "Cu", "Cu", "Cu", "Cu", "Cu", "Cu", "Cu", "Cu", "Cu", "Cu", "Cu", "Cu", "Cu", "Cu", "Cu", "Cu", "Cu", "Cu", "Cu", "Cu", "Cu", "Cu", "Cu", "Cu", "Cu", "Cu", "Cu"], "cartesian_positions_angstrom": [[3.261, 1.933, -15.233], [3.71, 4.302, -15.208], [5.085, 0.36, -15.206], [0.982, 1.136, -15.207], [7.811, 3.519, -15.191], [5.549, 2.721, -15.181], [5.989, 5.081, -15.17], [1.892, 2.21, -13.131], [4.176, 2.98, -13.123], [3.701, 0.622, -13.101], [8.725, 4.57, -13.037], [4.621, 5.353, -13.006], [5.992, 1.411, -13.009], [6.45, 3.78, -12.926], [6.38, -0.001, -10.745], [3.176, -0.01, -10.731], [4.794, 2.747, -10.727], [7.973, 2.771, -10.725], [3.197, 3.678, -10.062], [4.778, 0.908, -10.06], [1.593, 0.924, -10.057], [6.377, 3.677, -10.05], [3.191, 3.679, -8.095], [1.593, 0.919, -8.093], [4.781, 0.914, -8.094], [6.377, 3.679, -8.085], [7.973, 2.759, -7.466], [6.376, -0.004, -7.466], [4.782, 2.755, -7.466], [3.186, -0.003, -7.464], [0.001, -0.001, -5.506], [1.596, 2.761, -5.505], [3.188, -0.0, -5.505], [4.783, 2.76, -5.506], [4.783, 0.918, -4.875], [6.377, 3.68, -4.875], [1.594, 0.92, -4.875], [3.189, 3.68, -4.875], [4.783, 0.92, -2.917], [6.377, 3.682, -2.917], [1.594, 0.92, -2.917], [3.188, 3.682, -2.917], [0.0, 0.0, -2.277], [1.594, 2.761, -2.277], [3.188, 0.0, -2.277], [4.783, 2.761, -2.277], [0.0, 0.0, -0.32], [1.594, 2.761, -0.32], [3.188, 0.0, -0.32], [4.783, 2.761, -0.32], [4.783, 0.92, 0.32], [6.377, 3.682, 0.32], [1.594, 0.92, 0.32], [3.188, 3.682, 0.32], [4.783, 0.92, 2.277], [6.377, 3.682, 2.277], [1.594, 0.92, 2.277], [3.188, 3.682, 2.277], [0.0, 0.0, 2.917], [1.594, 2.761, 2.917], [3.188, 0.0, 2.917], [4.783, 2.761, 2.917], [0.001, 0.003, 4.875], [1.596, 2.762, 4.879], [3.19, 0.003, 4.878], [4.782, 2.764, 4.878], [4.785, 0.922, 5.506], [6.377, 3.684, 5.498], [1.593, 0.919, 5.505], [3.188, 3.687, 5.502], [6.376, 3.686, 7.462], [3.187, 3.695, 7.469], [4.789, 0.922, 7.476], [1.592, 0.914, 7.475], [1.593, 2.761, 8.065], [4.779, 2.768, 8.074], [6.382, 5.523, 8.084], [-0.001, 0.004, 8.119], [1.591, 2.755, 10.028], [4.774, 2.78, 10.044], [6.393, 5.52, 10.064], [6.375, 0.008, 10.131], [6.38, 3.676, 10.622], [1.611, 0.921, 10.655], [3.172, 3.677, 10.661], [4.779, 0.945, 10.671], [6.44, 3.49, 12.498], [1.972, 1.028, 12.517], [2.932, 3.373, 12.528], [4.605, 1.339, 12.529], [5.928, 4.995, 14.415], [3.196, 1.83, 14.523], [7.764, 3.397, 14.528], [5.462, 2.608, 14.538], [5.022, 0.217, 14.608], [0.892, 1.046, 14.632], [3.679, 4.21, 14.636], [3.64, 0.514, 16.68], [5.917, 1.304, 16.718], [1.827, 2.098, 16.711], [6.378, 3.675, 16.649], [4.103, 2.874, 16.71], [8.66, 4.454, 16.713], [4.568, 5.253, 16.707], [4.554, 1.566, 18.835], [6.83, 2.361, 18.818], [2.734, 3.145, 18.835], [7.287, 4.724, 18.808], [5.014, 3.935, 18.816], [3.19, 5.512, 18.832], [2.28, 0.781, 18.827], [5.463, 2.624, 20.953], [7.741, 3.412, 20.937], [3.645, 4.196, 20.946], [5.011, 0.254, 20.952], [5.925, 4.991, 20.938], [0.907, 1.048, 20.94], [3.188, 1.832, 20.962]]}, "structure_relaxed_in_r2scan": {"lattice_angstrom": [[6.377, 0.0, 0.0], [3.188, 5.523, 0.0], [-1.945, -2.185, 38.332]], "species": ["Cu", "Cu", "Cu", "Cu", "Cu", "Cu", "Cu", "Cu", "Cu", "Cu", "Cu", "Cu", "Cu", "Cu", "Ga", "Ga", "Ga", "Ga", "N", "N", "N", "N", "Ga", "Ga", "Ga", "Ga", "N", "N", "N", "N", "Ga", "Ga", "Ga", "Ga", "N", "N", "N", "N", "Ga", "Ga", "Ga", "Ga", "N", "N", "N", "N", "Ga", "Ga", "Ga", "Ga", "N", "N", "N", "N", "Ga", "Ga", "Ga", "Ga", "N", "N", "N", "N", "Ga", "Ga", "Ga", "Ga", "N", "N", "N", "N", "Ga", "Ga", "Ga", "Ga", "N", "N", "N", "N", "Ga", "Ga", "Ga", "Ga", "N", "N", "N", "N", "Cu", "Cu", "Cu", "Cu", "Cu", "Cu", "Cu", "Cu", "Cu", "Cu", "Cu", "Cu", "Cu", "Cu", "Cu", "Cu", "Cu", "Cu", "Cu", "Cu", "Cu", "Cu", "Cu", "Cu", "Cu", "Cu", "Cu", "Cu", "Cu", "Cu", "Cu", "Cu"], "cartesian_positions_angstrom": [[3.273, 1.932, -15.26], [3.731, 4.301, -15.234], [5.099, 0.358, -15.231], [1.001, 1.129, -15.232], [7.828, 3.518, -15.205], [5.567, 2.715, -15.202], [6.004, 5.076, -15.188], [1.877, 2.218, -13.141], [4.164, 2.987, -13.137], [3.681, 0.621, -13.12], [8.713, 4.575, -13.048], [4.604, 5.361, -12.996], [5.972, 1.413, -13.02], [6.435, 3.78, -12.918], [6.384, 0.003, -10.754], [3.174, 0.002, -10.729], [4.801, 2.756, -10.726], [7.972, 2.781, -10.715], [3.199, 3.684, -10.061], [4.782, 0.915, -10.064], [1.59, 0.932, -10.054], [6.378, 3.688, -10.04], [3.189, 3.682, -8.094], [1.591, 0.921, -8.089], [4.781, 0.918, -8.095], [6.376, 3.683, -8.078], [7.972, 2.762, -7.464], [6.375, -0.001, -7.467], [4.781, 2.758, -7.466], [3.186, 0.002, -7.464], [0.001, 0.001, -5.503], [1.597, 2.762, -5.501], [3.19, 0.002, -5.501], [4.784, 2.761, -5.502], [4.784, 0.921, -4.878], [6.378, 3.683, -4.88], [1.595, 0.922, -4.879], [3.19, 3.683, -4.878], [4.783, 0.92, -2.917], [6.377, 3.682, -2.917], [1.594, 0.92, -2.917], [3.188, 3.682, -2.917], [0.0, 0.0, -2.277], [1.594, 2.761, -2.277], [3.188, 0.0, -2.277], [4.783, 2.761, -2.277], [0.0, 0.0, -0.32], [1.594, 2.761, -0.32], [3.188, 0.0, -0.32], [4.783, 2.761, -0.32], [4.783, 0.92, 0.32], [6.377, 3.682, 0.32], [1.594, 0.92, 0.32], [3.188, 3.682, 0.32], [4.783, 0.92, 2.277], [6.377, 3.682, 2.277], [1.594, 0.92, 2.277], [3.188, 3.682, 2.277], [0.0, 0.0, 2.917], [1.594, 2.761, 2.917], [3.188, 0.0, 2.917], [4.783, 2.761, 2.917], [0.002, 0.003, 4.873], [1.596, 2.762, 4.876], [3.191, 0.003, 4.875], [4.784, 2.764, 4.876], [4.786, 0.922, 5.504], [6.378, 3.684, 5.497], [1.596, 0.92, 5.504], [3.19, 3.687, 5.501], [6.377, 3.685, 7.453], [3.187, 3.693, 7.461], [4.789, 0.921, 7.466], [1.593, 0.914, 7.466], [1.594, 2.76, 8.069], [4.781, 2.768, 8.076], [6.383, 5.523, 8.086], [0.0, 0.003, 8.119], [1.593, 2.753, 10.02], [4.778, 2.783, 10.032], [6.396, 5.519, 10.051], [6.38, 0.007, 10.11], [6.383, 3.678, 10.628], [1.612, 0.92, 10.657], [3.179, 3.678, 10.661], [4.784, 0.942, 10.672], [6.456, 3.482, 12.498], [2.001, 0.982, 12.507], [2.932, 3.362, 12.515], [4.618, 1.366, 12.513], [5.96, 4.984, 14.418], [3.221, 1.819, 14.52], [7.791, 3.385, 14.516], [5.485, 2.598, 14.539], [5.05, 0.208, 14.583], [0.921, 1.035, 14.62], [3.702, 4.201, 14.626], [3.634, 0.518, 16.67], [5.913, 1.305, 16.709], [1.82, 2.101, 16.715], [6.371, 3.679, 16.637], [4.096, 2.878, 16.711], [8.653, 4.458, 16.707], [4.562, 5.256, 16.704], [4.55, 1.566, 18.84], [6.824, 2.362, 18.825], [2.729, 3.146, 18.841], [7.283, 4.726, 18.811], [5.012, 3.934, 18.823], [3.188, 5.513, 18.845], [2.277, 0.782, 18.841], [5.436, 2.642, 20.975], [7.711, 3.434, 20.951], [3.616, 4.213, 20.964], [4.984, 0.274, 20.979], [5.894, 5.009, 20.96], [0.88, 1.069, 20.968], [3.162, 1.851, 20.984]]}}], "notes_on_the_results": {"notes": ["at hole barriers under 0.55 eV the Fermi level is inside r²SCAN's own valence band, whose holes may hold the barrier up"]}, "run_times": ["structure search with the learned potential PET-MAD, 3 runs (118 to 223 atoms): 483 to 860 s each on 16 vCPUs (AMD EPYC, Intel Xeon).", "r²SCAN relaxation in our DFT code, 3 runs (118 to 223 atoms): 105 to 377 s each on 16 vCPUs (AMD EPYC).", "r²SCAN single point in our DFT code (206 atoms): 565 s on 60 vCPUs (AMD EPYC).", "r²SCAN single point in our DFT code (223 atoms): 247 s on 60 vCPUs (AMD EPYC).", "r²SCAN single point in our DFT code (118 atoms): 309 s on 16 vCPUs (AMD EPYC)."]}